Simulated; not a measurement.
{"film": "amorphous La₂Si₂O₇", "guest": "Rh", "charge": "+1", "method": "Plane-wave PAW DFT in our DFT code, at Γ, in fixed periodic cells with one added atom of the guest. Many starts were proposed by a learned potential, and r²SCAN found every structure here, with a cutoff of 330 eV, coarse grids and a held total spin. Energies are single points at those structures, with a free spin and the program's search for lower electronic states, in r²SCAN, r²SCAN+rVV10 and PBEsol at 570 eV, and in HSE06 and DD-PBE0 at 510 eV. (The cutoffs are smooth, and the program's warnings quote their upper ends, 10% higher.) Another method may prefer another site, spin or path than r²SCAN's. DD-PBE0 is PBE0 with 1/ε∞ of exact exchange, here 0.31. A full shell with a wide gap was tested for a magnetic state only in r²SCAN. There is no spin–orbit coupling, and no thermal or zero-point term. A cell's highest filled and lowest empty Kohn–Sham levels are given where they lie at the guest, shifted for its images, which can put them outside the gap.", "cells": "The film is modelled by 6 periodic cells, with no surface, which were chosen from 8 for a low energy, a wide gap and few dangling bonds. First the learned potential PET-MAD-S 1.6 quenched them from the melt at a median rate of about 70 K/ps, with springs to keep hot anions from pairing. r²SCAN, in an earlier build of our DFT code, then aged each by keeping whichever of over 100 local disturbances lowered it, and r²SCAN+rVV10 relaxed it to zero stress. This record uses 2 of them.", "check_against_measurements": "This film and charge haven't been checked. In the method's main check, which it missed, singly charged ions' barriers in SiO₂ and As₂Se₃ were about a quarter too low. Six looser comparisons were from 56% too low to 31% too high, and four disputed or doubtful measurements were missed by factors of 2 to 9.", "known_errors": "Cells' barriers scatter by a median 21% of their mean. A missed chain leaves a barrier too high, and a missed site too low. Searched twice as hard from another seed, 11 barriers under 2.8 eV moved by a mean of 7% (37% at worst). Higher ones are usually too high: 11 moved by a mean of 12% (39% at worst), mostly downwards. The RPA, at r²SCAN's structures, differed from 113 full shells' barriers by a mean of 4%, and VASP's r²SCAN from 14 barriers by 1%. In cells four times as large, 9 barriers at charge +1 moved by a mean of 1.4%, and 3 other saddles weren't found again. Real films have rarer and deeper traps, and other defects, than a few small cells do.", "film_alone": {"atoms_in_a_cell": {"La": 20, "O": 70, "Si": 20}, "density_g_per_cm3": 4.71, "r²SCAN_permittivity_at_Γ_as_a_median_of_three_cells": {"static": 13.55, "optical": 3.24}, "gap_at_Γ_eV": {"r²SCAN": 4.78, "r²SCAN+rVV10": 4.72, "PBEsol": 4.19, "HSE06": 6.01, "DD-PBE0": 7.32}}, "definitions": "A cell's barrier is the highest top on the lowest chain of hops found that takes the guest from its lowest site to a site at least 10 Å away, and counts from the lowest site. The search, in r²SCAN, pulled the guest from the low sites in many directions, ran elastic bands between some of them, converged the saddles that mattered, and relaxed to both sides of each. The other methods were run only at the first site and r²SCAN's one or two highest tops, so they can miss their own highest. It's that atom's own barrier, with no field and no other defect. The charge is the whole cell's, and the barrier has no correction for its images. The film's strain energy is that of its atoms as they stand, with the guest taken away, over the untouched film. Its lasting change compares the last site with the first, each emptied and relaxed. Two of the film's atoms count as bonded up to 0.33 Å over their covalent radii's sum, unless both are Si, Ge, B or P and they share two or more N, O or C neighbours. A bond is listed as broken or made only if their distance also changes by over 0.5 Å, and a metal's contacts with metals, Si or Ge aren't listed.", "this_charge's_mean_energy_over_the_stablest_at_mid-gap_eV": {"r²SCAN": 0.01, "HSE06": 0.18}, "mean_barrier_eV": {"r²SCAN": 2.66, "r²SCAN+rVV10": 2.69, "PBEsol": 2.32, "HSE06": 2.56, "DD-PBE0": 2.57}, "methods_spread_percent_of_r²SCAN's": 14, "methods_agree_on_the_cells'_order": true, "rates": {"about": "log₁₀ of the rate a second of such a move, from each method's mean barrier, with an assumed prefactor of 10¹³ a second, no field, and the film and the charge unchanged. An error of 0.2 eV is 1.5 powers of ten at 400 °C.", "100 °C": {"r²SCAN": -22.9, "r²SCAN+rVV10": -23.3, "PBEsol": -18.3, "HSE06": -21.6, "DD-PBE0": -21.7, "r²SCAN's_slowest_and_fastest_cells": [-29.3, -16.5]}, "400 °C": {"r²SCAN": -6.9, "r²SCAN+rVV10": -7.1, "PBEsol": -4.4, "HSE06": -6.2, "DD-PBE0": -6.2, "r²SCAN's_slowest_and_fastest_cells": [-10.4, -3.4]}}, "by_cell": {"cell 1": {"search": "17 paths that a learned potential proposed, 627 pulls (13 of them drawing together atoms of the film that had lost a bond) and 22 bands met 357 sites and 92 converged saddles, in 28,353 force calls, of which the last 7,484 gained little or nothing. It had gone on from a lower site that was found after it first ended.", "barrier_eV": {"r²SCAN": 3.13, "r²SCAN+rVV10": 3.15, "PBEsol": 2.61, "HSE06": 3.0, "DD-PBE0": 3.02}, "r²SCAN": {"lowest_site": {"film's_bonds_changed": {"broken": {"La–O": 42, "Si–O": 2}, "made": {"La–O": 39, "Si–O": 2}}, "neighbours_Å": "O 2.06, O 2.09, O 2.11, O 2.12", "guest's_Bader_charge_e": 0.55, "cell's_moment_μB": 0, "highest_filled_level": {"over_the_film's_valence_edge_eV": 2.49, "share_on_the_guest": 0.75}, "film's_strain_energy_eV": 2.17, "atoms_within_3.6_Å_of_the_guest_xyz": "O 0.19 0.80 -1.89; O 1.88 -0.85 -0.34; O -0.15 -1.16 1.76; O -1.92 0.69 0.58; O -0.91 -2.56 -1.43; Si 3.16 0.14 -0.05; Si -3.33 -0.02 0.29; Si -0.15 -0.56 3.31; La -1.16 2.57 1.83; O 2.87 1.76 -0.14; La -0.56 -0.91 -3.28; La 1.99 -2.30 1.83; O -0.63 0.96 3.41"}, "highest_top": {"distance_from_the_lowest_site_Å": 5.6, "film's_bonds_changed_since_then": {"broken": {"La–O": 5}, "made": {"La–O": 7, "Si–O": 1}}, "neighbours_Å": "O 1.95, O 2.27, O 2.40, O 2.43, La 2.54, O 2.65", "guest's_Bader_charge_e": 0.59, "cell's_moment_μB": 0.0, "guest's_Hirshfeld_moment_μB": 0.02, "highest_filled_level": {"over_the_film's_valence_edge_eV": 1.35, "share_on_the_guest": 0.63}, "lowest_empty_level": {"over_the_film's_valence_edge_eV": 2.8, "share_on_the_guest": 0.62}, "film's_strain_energy_eV": 2.71, "atoms_within_3.6_Å_of_the_guest_xyz": "O 1.93 -0.32 0.04; O -2.23 0.43 -0.15; O -0.87 -0.29 -2.22; O 1.39 1.97 -0.28; La -0.64 -0.79 2.33; O -0.03 1.69 2.04; Si -1.99 0.77 -1.75; Si 1.32 2.33 1.38; O 0.84 -2.81 -0.69; Si 2.86 1.00 -0.57; O -1.37 2.29 -1.92; O -0.21 -3.02 1.69; La 0.84 1.20 -3.25"}, "hops": [{"top_eV": 2.65, "neighbours_at_the_top_Å": "O 2.00, O 2.04, O 2.60, La 2.74, Si 2.83, La 3.96", "next_site_eV": 1.14, "neighbours_there_Å": "O 2.04, O 2.12, O 2.13, O 2.14, La 3.30", "guest_moves_Å": 4.3, "film's_largest_move_Å": 2.5, "lesser_sites_passed": 5}, {"top_eV": 3.13, "neighbours_at_the_top_Å": "O 1.95, O 2.27, O 2.40, O 2.43, La 2.54, O 2.65", "next_site_eV": 1.67, "neighbours_there_Å": "O 2.07, O 2.08, O 2.11, O 2.19, La 2.66", "guest_moves_Å": 2.1, "film's_largest_move_Å": 2.0, "lesser_sites_passed": 2}, {"top_eV": 3.05, "neighbours_at_the_top_Å": "O 2.09, O 2.10, O 2.10, O 2.44, O 2.66", "next_site_eV": 1.71, "neighbours_there_Å": "O 2.05, O 2.08, O 2.14, O 2.16, La 2.80", "guest_moves_Å": 2.5, "film's_largest_move_Å": 1.2, "lesser_sites_passed": 4}, {"top_eV": 2.85, "neighbours_at_the_top_Å": "O 1.95, O 2.02, O 2.28, O 2.67, La 2.82", "next_site_eV": 2.05, "neighbours_there_Å": "O 2.01, O 2.03, O 2.05, O 2.39, La 2.65", "guest_moves_Å": 0.8, "film's_largest_move_Å": 1.1, "lesser_sites_passed": 1}, {"top_eV": 2.7, "neighbours_at_the_top_Å": "O 1.92, O 2.04, O 2.05, La 3.13", "next_site_eV": 1.18, "neighbours_there_Å": "O 2.02, O 2.04, O 2.11, O 2.22, La 2.88, La 2.89", "guest_moves_Å": 2.3, "film's_largest_move_Å": 1.2, "lesser_sites_passed": 2}, {"top_eV": 2.64, "neighbours_at_the_top_Å": "O 2.01, O 2.08, O 2.17, La 2.66", "next_site_eV": 1.95, "neighbours_there_Å": "O 2.08, O 2.11, O 2.12, O 2.19, La 2.59", "guest_moves_Å": 1.4, "film's_largest_move_Å": 1.0}], "film's_bonds_changed_at_the_end": {"broken": {"La–O": 13, "Si–O": 1}, "made": {"La–O": 12, "Si–O": 1}}, "lasting_change_in_the_film_eV": -0.75}}, "cell 2": {"search": "262 pulls and 14 bands met 129 sites and 24 converged saddles, in 8,409 force calls, of which the last 4,056 gained little or nothing.", "barrier_eV": {"r²SCAN": 2.19, "r²SCAN+rVV10": 2.23, "PBEsol": 2.04, "HSE06": 2.13, "DD-PBE0": 2.11}, "r²SCAN": {"lowest_site": {"film's_bonds_changed": {"broken": {"La–O": 5}, "made": {"La–O": 6}}, "neighbours_Å": "O 2.06, O 2.08, O 2.11, O 2.25", "guest's_Bader_charge_e": 0.5, "cell's_moment_μB": 0, "highest_filled_level": {"over_the_film's_valence_edge_eV": 1.55, "share_on_the_guest": 0.78}, "lowest_empty_level": {"over_the_film's_valence_edge_eV": 3.66, "share_on_the_guest": 0.6}, "film's_strain_energy_eV": 1.21, "atoms_within_3.6_Å_of_the_guest_xyz": "O 0.08 1.36 -1.54; O 0.17 -1.02 1.80; O -1.33 1.16 1.15; O 0.88 -1.86 -0.90; Si 1.48 -0.29 2.38; La -0.93 -2.76 0.53; O 1.37 1.38 2.37; Si -2.47 0.25 1.96; La -1.97 2.34 -0.85; O -2.55 -1.30 1.49; O 2.84 -0.86 1.82; O -0.17 3.52 0.35"}, "highest_top": {"distance_from_the_lowest_site_Å": 3.9, "film's_bonds_changed_since_then": {"broken": {"La–O": 2}, "made": {"La–O": 4}}, "neighbours_Å": "O 2.01, O 2.02, O 2.34, O 2.58, La 2.58", "guest's_Bader_charge_e": 0.65, "cell's_moment_μB": 0.0, "guest's_Hirshfeld_moment_μB": 0.02, "highest_filled_level": {"over_the_film's_valence_edge_eV": 1.64, "share_on_the_guest": 0.68}, "lowest_empty_level": {"over_the_film's_valence_edge_eV": 2.97, "share_on_the_guest": 0.65}, "film's_strain_energy_eV": 2.7, "atoms_within_3.6_Å_of_the_guest_xyz": "O -1.02 0.08 1.73; O -0.76 -1.87 -0.09; O 1.74 1.00 -1.19; O -2.31 0.62 -0.95; La 2.35 -0.30 1.00; O -0.81 -0.74 -2.88; La -2.81 -1.19 0.69; Si 1.20 2.48 -1.59; Si -2.25 -0.23 -2.34; Si -1.86 1.33 2.38; O 1.66 1.65 2.38; O 0.35 3.33 -0.51; O 1.86 -1.82 -2.23; O 0.21 2.13 -2.85"}, "hops": [{"top_eV": 1.45, "neighbours_at_the_top_Å": "O 1.99, O 2.05, O 2.16, O 2.60, La 2.73, La 2.87", "next_site_eV": 0.45, "neighbours_there_Å": "O 2.03, O 2.07, O 2.09, O 2.18, La 2.65, La 2.86", "guest_moves_Å": 3.9, "film's_largest_move_Å": 0.9, "lesser_sites_passed": 4}, {"top_eV": 1.85, "neighbours_at_the_top_Å": "O 2.02, O 2.15, O 2.25, O 2.56, La 2.64", "next_site_eV": 1.02, "neighbours_there_Å": "O 2.06, O 2.09, O 2.12, O 2.21, La 2.64", "guest_moves_Å": 1.1, "film's_largest_move_Å": 0.9, "lesser_sites_passed": 1}, {"top_eV": 2.19, "neighbours_at_the_top_Å": "O 2.01, O 2.02, O 2.34, O 2.58, La 2.58", "next_site_eV": 0.04, "neighbours_there_Å": "O 2.04, O 2.09, O 2.11, O 2.13, La 2.76", "guest_moves_Å": 5.1, "film's_largest_move_Å": 0.8, "lesser_sites_passed": 3}, {"top_eV": 1.91, "neighbours_at_the_top_Å": "O 2.02, O 2.14, O 2.25, La 2.88", "next_site_eV": 1.08, "neighbours_there_Å": "O 2.04, O 2.10, O 2.13, O 2.25, La 2.86", "guest_moves_Å": 2.5, "film's_largest_move_Å": 0.5, "lesser_sites_passed": 1}, {"top_eV": 1.99, "neighbours_at_the_top_Å": "O 2.02, O 2.03, O 2.31, O 2.34, O 2.49, La 2.79", "next_site_eV": 0.7, "neighbours_there_Å": "O 2.04, O 2.05, O 2.19, O 2.22, La 2.82", "guest_moves_Å": 3.3, "film's_largest_move_Å": 1.1, "lesser_sites_passed": 3}, {"top_eV": 1.67, "neighbours_at_the_top_Å": "O 1.99, O 2.04, O 2.08, La 2.81, La 3.17", "next_site_eV": 1.65, "neighbours_there_Å": "O 1.99, O 2.01, O 2.08, La 2.81, La 3.18", "guest_moves_Å": 1.9, "film's_largest_move_Å": 0.8, "lesser_sites_passed": 1}], "film's_bonds_changed_at_the_end": {"broken": {"La–O": 2}, "made": {"La–O": 1}}, "lasting_change_in_the_film_eV": 0.0}}}, "run_times": ["further relaxations at one charge, in r²SCAN at the searches' cutoff, in our DFT code, 2 runs (111 atoms): 101 to 136 s each on one H100.", "a stretch of the search for hops, in r²SCAN at the searches' cutoff, in our DFT code, 5 runs (111 atoms): 418 to 1,661 s each on one H100.", "searches for saddles and their ends with a learned potential, and not DFT, 4 runs (111 atoms): 408 to 610 s each on one shared H100.", "saddles from proposed paths, in r²SCAN at the searches' cutoff, in our DFT code, 2 runs (111 atoms): 77 to 455 s each on one H100.", "bands that could complete a lower chain, in r²SCAN at the searches' cutoff, in our DFT code, 2 runs (111 atoms): 47 to 64 s each on one H100.", "relaxations of the film with the guest taken out, in r²SCAN at the searches' cutoff, in our DFT code, 3 runs (110 atoms): 407 to 850 s each on 4 vCPUs (AMD EPYC 9755, Intel Xeon).", "single points in r²SCAN, with the search for lower states, in our DFT code, 9 runs (110 to 111 atoms): 87 to 2,235 s each on 8 vCPUs (AMD EPYC 9755).", "single points in r²SCAN, then r²SCAN+rVV10, then PBEsol, with the search for lower states, in our DFT code, 6 runs (111 atoms): 359 to 1,921 s each on 8 vCPUs (AMD EPYC 9755, Intel Xeon).", "single points in HSE06, then DD-PBE0, with the search for lower states, in our DFT code, 6 runs (111 atoms): 42 to 116 s each on one H100."]}